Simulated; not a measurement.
{"formula": "MgHgZn2S4", "space_group": "I-42m", "property": "point defect", "of": {"defect": "Fe on Mg's site"}, "method": {"name": "r²SCAN supercell at one k-point, searched from several starting structures in PBEsol, corrected for its size, and set against HSE06's band edges", "program": "VASP 6.6.1, with our DFT code for the band edges and the permittivity, and pydefect 0.10.1 for the correction", "known_error": "Twenty-nine levels of Ti to Cu, nearly all in tetrahedral semiconductors, were 0.2 eV from measured ones on average, but both in gaps of over 3.5 eV were 0.8 too high; formation energies were 0.5 eV off for Schottky and Frenkel pairs, nearly all in halides, and a like calculation of neutral oxygen vacancies was 0.8 eV off."}, "notes": ["Where Fe has a partly filled d or f shell, its levels are less sure, since r²SCAN misplaces such a shell.", "The remaining notes are on the crystal's structure and ground state.", "The gap in r²SCAN is typically 20 to 30% too narrow, by our tests."], "caution": "Some of these results are doubtful; see the notes after them.", "structure": {"cell": {"a": 5.544, "c": 11.337}, "sites": [["Mg", "2a", 0, 0, 0], ["Hg", "2b", 0, 0, 0.5], ["Zn", "4d", 0, 0.5, 0.25], ["S", "8i", 0.2406, 0.2406, 0.1358]], "relaxed_in": "r²SCAN", "starting_structure": "a calculated one from the Alexandria database"}, "values": {"host_band_gap_eV": 2.68, "stable_charges": [1, 0], "transition_levels": [{"charges": "+1/0", "above_valence_band_eV": 1.23, "below_conduction_band_eV": 1.45}], "formation_energy_with_fermi_level_at_valence_band_top_eV": {"+2": -0.48, "+1": -1.07, "0": 0.16, "-1": 2.92}, "formation_energy_with_fermi_level_in_mid_gap_eV": 0.16, "growth_for_these_energies": {"favours_the_defect": "most", "chemical_potentials_from_elements_at_0_K_eV": {"Fe": -0.67, "Mg": -2.87}, "in_equilibrium_with": ["the phases into which the crystal would decompose, in its place", "elemental Hg", "solid HgS from the Materials Project", "solid MgS from the Materials Project", "solid Fe₄S₅ from Alexandria"]}, "unpaired_electrons": {"+1": 5, "0": 4}, "capture_of_a_carrier": {"charge_before": 1, "captures": "electron", "zero_phonon_line_eV": 1.45, "relaxation_energy_eV": 0.35, "mean_phonon_energy_meV": 25, "huang_rhys_factor": 14.0, "classical_barrier_to_nonradiative_capture_eV": 0.87, "emission_peak_if_radiative_eV": 1.1, "emission_width_at_300_K_eV": 0.33}}, "ground_state": {"method": "r²SCAN", "program": "our DFT code", "energy_above_hull_meV_per_atom": 31, "magnetic_order": "none"}, "notes_on_the_results": {"notes": ["Charges from +4 to −2 were calculated, in a supercell of 48 atoms whose images lie 10.4 Å apart. There, at one mean-value k-point, away from Γ, VASP relaxed 34 defect structures with PBEsol, and then, with r²SCAN, the best at each charge that the defect held. A relaxation stops, often at its first step in the second functional, once it is predicted to gain under 4 meV more in the first or 8 meV in the second, and that gain is counted. One that runs out of steps may have up to 50 meV left. The size correction (after Kumagai and Oba) uses a static permittivity of 9.9.", "Aligned by the mean electrostatic potential, HSE06's valence-band top lies 0.42 eV below r²SCAN's, and its conduction-band bottom 0.19 eV above r²SCAN's, whose gap is 2.07 eV with the supercell's settings. These values leave out spin–orbit coupling, which hardly changes the ground state's gap. Unless it is said below, a deep level stays put while those edges move, so its depth changes by that edge's shift.", "No negative state was found to be stable in the gap (though the crossing (0/−1) lies only 0.08 eV inside the conduction band).", "At a charge of 0, with four unpaired electrons and 93% of the atoms' spin on one Fe, it has 4 S at 2.36 Å, where Mg had 4 S at 2.44 Å. At a charge of +1, with five unpaired electrons and 84% of the atoms' spin on one Fe, it has 4 S at 2.31 Å, where Mg had 4 S at 2.44 Å.", "These energies put the crystal 31 meV per atom above its competing phases of other formulas, so it is taken as level with them, which narrows the chemical potentials' range or fixes them.", "At a charge of +1 the defect can capture an electron from the conduction-band bottom, which frees 1.45 eV. The atoms then move, by 2.8 amu^½ Å in mass-weighted distance, and give 0.35 eV to phonons, so the emission peaks at 1.10 eV. Of that relaxation, 0.15 eV is the correction for the cell's size, mostly for the ions' polarisation beyond it. The motion and its forces are only those within the cell. By the forces that set off that motion, the phonons' mean energy is 25 meV, and so the Huang–Rhys factor is 14. That makes the band 0.22 eV wide at half its height in the cold, and 0.33 eV at 300 K. The two states' parabolas cross 0.87 eV up, which is the classical barrier to capture without light. Any error in HSE06's gap passes into these energies. Stiff modes rule the phonons' mean energy, so the Huang–Rhys factor is a lower bound. This isn't the light of a transition within Fe's own d or f shells, which wasn't calculated. In our tests in GaN, this method's emission peaks were 0.15 to 0.9 eV too low.", "With the Fermi level less than 1.07 eV above the valence-band top its energy is below zero, so it would form until it had pushed the Fermi level back.", "At a charge of +2, where it isn't stable, the last carriers may be the band's own, which only so small a cell holds near the defect. An electron that might trap itself beside it wasn't sought. Only the nearest neighbours are listed, so longer bonds may be left out. HSE06 often makes so wide a gap too narrow, by a few tenths of an eV or, in the widest, by over 2 eV, so levels may lie further from one edge or both than is given, and one just inside the true gap may be missed. The edges' error also passes into the formation energies of charged states, and of those with a shallow or localised carrier."]}, "run_times": {"this_property": ["Our DFT code, r²SCAN single point (8 atoms, 75 k-points): 6 s on 4 vCPUs (AMD EPYC).", "Our DFT code, HSE06 single point (8 atoms, 75 k-points): 24 s on 16 vCPUs (AMD EPYC).", "Our DFT code, r²SCAN single point with band energies (8 atoms, 147 k-points, bands at 4 k-points): 8 s on 4 vCPUs (AMD EPYC).", "Our DFT code, r²SCAN DFPT Γ-point phonons, permittivity and Born charges with their ground state (8 atoms, 5×5×5 k-mesh, further k-points of its own for the field's response): 35 s on 16 vCPUs (AMD EPYC).", "pydefect, finite-size charge corrections, 37 runs: 2 to 3 s each on 4 vCPUs (AMD EPYC), summing to 85 s.", "Its runs, timed or not, include those on the perfect crystal, and any on an element, but not those behind its hull of competing phases."]}}